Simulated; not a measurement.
{"formula": "SrGa2O4", "space_group": "P2_1/c", "property": "point defect", "of": {"defect": "interstitial H"}, "method": {"name": "HSE06 supercell at one k-point, with the atoms held where r²SCAN left them after a search in PBEsol, and corrected for its size", "program": "VASP 6.6.1, with our DFT code for the band gap and the permittivities, and pydefect 0.10.1 for the correction", "known_error": "Hydrogen's levels were 0.09 eV from measured ones on average in eight semiconductors, though in wide gaps it came out deep where a shallow state is also seen."}, "notes": ["Charges from +1 to −1 were calculated, in a supercell of 112 atoms whose images lie 12.3 Å apart. There, at one mean-value k-point, away from Γ, VASP relaxed eleven defect structures with PBEsol, and then, with r²SCAN, the best at each charge that the defect held. A relaxation stops, often at its first step in the second functional, once it is predicted to gain under 4 meV more in the first or 8 meV in the second, and that gain is counted. One that runs out of steps may have up to 50 meV left. The size correction (after Kumagai and Oba) uses a static permittivity of 8.4 to 11.0 by axis.", "Only its likeliest places were calculated, so a lower one may have been missed. Only the nearest neighbours are listed, so longer bonds may be left out.", "The remaining notes are on the crystal's structure and ground state.", "The gap in r²SCAN is typically 20 to 30% too narrow, by our tests."], "caution": "Some of these results are doubtful; see the notes after them.", "values": {"host_band_gap_eV": 4.93, "stable_charges": [1, -1], "transition_levels": [{"charges": "+1/-1", "above_valence_band_eV": 4.22, "below_conduction_band_eV": 0.71}]}, "structure": {"cell": {"a": 8.387, "b": 8.99, "c": 10.687, "beta": 93.98}, "sites": [["Sr", "4e", 0.0041, 0.2119, 0.3692], ["Sr", "4e", 0.4639, 0.7374, 0.151], ["Ga", "4e", 0.1777, 0.0559, 0.1402], ["Ga", "4e", 0.2201, 0.5645, 0.3697], ["Ga", "4e", 0.2945, 0.1078, 0.6206], ["Ga", "4e", 0.3043, 0.5948, 0.8901], ["O", "4e", 0.0212, 0.0114, 0.8203], ["O", "4e", 0.1524, 0.2439, 0.076], ["O", "4e", 0.2173, 0.5647, 0.0419], ["O", "4e", 0.2261, 0.7495, 0.2926], ["O", "4e", 0.2594, 0.5859, 0.5395], ["O", "4e", 0.2829, 0.0792, 0.2983], ["O", "4e", 0.3516, 0.0585, 0.7859], ["O", "4e", 0.4903, 0.161, 0.5669]], "relaxed_in": "r²SCAN", "starting_structure": "a calculated one from the Materials Project"}, "ground_state": {"method": "r²SCAN", "program": "our DFT code", "energy_above_hull_meV_per_atom": 0, "magnetic_order": "none"}, "notes_on_the_results": {"notes": ["VASP then ran HSE06 on three of the defect's structures and on the perfect cell, with the atoms held. Those are the states that were stable in r²SCAN or might become so, and the hybrid hasn't tested any other charge. The valence-band top is the perfect cell's highest level, moved by r²SCAN's step from its k-point to the true top, and the gap of 4.9 eV is HSE06's by our DFT code.", "As the Fermi level rises through the gap, the defect's charge goes from +1 to −1. (+1/−1) lies 4.22 eV above the valence-band top and 0.71 eV below the conduction-band bottom. It takes more than one electron at once (negative U), and there the charge 0 lies 0.66 eV higher by a hydrogen-like estimate.", "Counting from the valence-band top, the study from r²SCAN's energies, in the same gap, has (+1/−1) at 4.06 eV.", "At a charge of +1, it has 1 O at 1.01 Å. At a charge of −1, it has 1 Ga at 1.72 Å.", "HSE06 often makes so wide a gap too narrow, by a few tenths of an eV or, in the widest, by over 2 eV, so levels may lie further from one edge or both than is given, and one just inside the true gap may be missed."]}, "run_times": {"this_property": ["Our DFT code, r²SCAN single point (56 atoms, 12 k-points): 14 s on 16 vCPUs (AMD EPYC).", "Our DFT code, HSE06 single point (56 atoms, 8 k-points): 3.0 min on 32 vCPUs (AMD EPYC).", "Our DFT code, r²SCAN single point with band energies (56 atoms, 30 k-points, bands at 4 k-points): 21 s on 16 vCPUs (AMD EPYC).", "Our DFT code, r²SCAN DFPT Γ-point phonons, permittivity and Born charges with their ground state (56 atoms, 12 k-points, further k-points of its own for the field's response): 7.0 min on 16 vCPUs (AMD EPYC).", "pydefect, finite-size charge corrections, 16 runs: 2 to 3 s each on 4 vCPUs (AMD EPYC), summing to 41 s.", "Its runs, timed or not, include those on the perfect crystal, and the semilocal search for the defect's structures."]}}